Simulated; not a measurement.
{"formula": "SrNb4O6", "space_group": "P4/mmm", "property": "surface energy and work function", "of": {"face": "(0 0 1)", "terminations": ["Sr, with O at 0.10 Å beneath it as cut", "2 O, with Nb at 0.17 Å beneath it as cut"]}, "method": {"name": "r²SCAN on a slab", "program": "dft", "known_error": "In our r²SCAN tests, work functions were 0.2 eV too low on average and up to 0.7 (37 faces of 16 crystals), and five elements' mean surface energies within 21% of measurement; compounds' are untested."}, "notes": ["The surface stress is rough: in our test on one face of a metal, it went from 0.8 to 1.9 N/m with the mesh and the thickness.", "The cut breaks 23.0 Sr–O (2.78 Å) and 5.7 Nb–O (2.10 Å) bonds per nm², for the two new faces together.", "The slab's two sides differ, so its energy and stress are their means, and any pair of numbers is in the order of the terminations.", "The slab is bare and stoichiometric. A learned potential (PET-OMat) chose its cut and starting positions, from which r²SCAN relaxed it, with its middle held. A reconstruction may have been missed, and no other thickness was tried."], "caution": "Some of these results are doubtful; see the notes after them.", "values": {"mean_surface_energy_J_per_m2": 1.06, "work_function_eV": [0.93, 2.97], "mean_tensile_surface_stress_averaged_over_directions_N_per_m": 0.7, "outer_atoms_move_out_from_slab_middle_A": [{"Sr": -0.41}, {"O": -0.05}]}, "structure": {"cell": {"a": 4.172, "c": 16.238}, "sites": [["Sr", "2g", 0, 0, 0.125], ["Nb", "1c", 0.5, 0.5, 0], ["Nb", "1d", 0.5, 0.5, 0.5], ["Nb", "2h", 0.5, 0.5, 0.2485], ["Nb", "4i", 0, 0.5, 0.3685], ["O", "2e", 0, 0.5, 0.5], ["O", "2f", 0, 0.5, 0], ["O", "2g", 0, 0, 0.3738], ["O", "2h", 0.5, 0.5, 0.119], ["O", "4i", 0, 0.5, 0.2378]], "relaxed_in": "r²SCAN", "starting_structure": "a calculated one from the Materials Project", "slab": {"atoms": 44, "thickness_A": 16.2, "surface_cell": {"a": 5.9, "b": 5.9, "gamma": 90.0}}}, "ground_state": {"method": "r²SCAN", "program": "dft", "energy_above_hull_meV_per_atom": 12, "magnetic_order": "none"}, "notes_on_the_results": {"notes": ["Relaxing doubles the face's cell.", "A work function as low as this is doubtful, and the real one is probably higher.", "The remaining notes are on the crystal's structure and ground state.", "Another structure of this formula, in space group P4/mmm too but with its atoms arranged differently, lies 7 meV per atom below the crystal."]}, "run_times": {"this_property": ["The learned potential PET-OMat, first guess at the structure, which DFT may not use (22 atoms): 5 s on 4 vCPUs (AMD EPYC).", "The learned potential PET-OMat, screening and relaxations of candidate slabs, 4 runs: from 33 s (at most 112 atoms, 1 face) to 5.5 min (at most 112 atoms, 12 faces) on 16 vCPUs (AMD EPYC), summing to 8.9 min.", "r²SCAN relaxation in a fixed cell, 3 runs (cell with vacuum): from 50 s (44 atoms, 49 k-points, 5 steps) to 3.5 min (66 atoms, 27 k-points, 9 steps) on 16 vCPUs (AMD EPYC), summing to 5.5 min.", "r²SCAN single point, 6 runs: from 23 s (22 atoms, 832 k-points) to 3.7 min (66 atoms, 52 k-points, cell with vacuum) on 16 vCPUs (AMD EPYC), summing to 7.8 min.", "Together these used 5.9 vCPU-hours.", "These runs were for 3 cuts of its faces together."]}}